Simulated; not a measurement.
{"series": "Zn on Si in 3C-SiC", "what_changes": "the dopant's concentration, and with it the shape of its ordered array", "about": "These values are gathered from the members' own records, and the series may have further members that aren't given here. A pair of members is compared in the methods that have both. The methods disagree on it if two put it in opposite orders, each by more than any stated margin, and it's otherwise too close to tell if one is within that margin. Signs are counted likewise. A percentage is null where the mean size is within the margin. Agreement between methods doesn't show that they're right.", "quantities": [{"quantity": "the lattice's mean linear strain over the dopants' density, in Å³", "methods_and_checks": ["r²SCAN in VASP 6.6.1 (our patched build): the stress of an ordered supercell, relaxed at the undoped lattice, over the host's stiffness. Against measured lattices, for 17 dopants in Si, Ge, diamond, GaAs, GaSb and two oxides, the median error in the strain over the dopants' density was 0.25 Å³, or 9%, with every sign right, which passed our check. In those oxides, Nb's in SrTiO₃ was 1% too large, and Sn's in In₂O₃ 37% too small. It has no layered host."], "members": [{"member": "1.56% of the Si sites (7.6×10²⁰ cm⁻³)", "note": "In r²SCAN, TASK and LAK it has a moment. In r²SCAN, TASK and LAK a band edge isn't well defined.", "r²SCAN": 1.55}, {"member": "3.12% of the Si sites (1.5×10²¹ cm⁻³)", "note": "In HSE06, r²SCAN, TASK and LAK it has a moment. In HSE06, r²SCAN, TASK and LAK its carriers are neither clearly free nor clearly bound. In HSE06, r²SCAN, TASK and LAK a band edge isn't well defined.", "r²SCAN": 1.55}, {"member": "6.25% of the Si sites (3.0×10²¹ cm⁻³)", "note": "In HSE06, r²SCAN, TASK and LAK it has a moment. In HSE06, r²SCAN, TASK and LAK its carriers are neither clearly free nor clearly bound. In HSE06, r²SCAN, TASK and LAK a band edge isn't well defined.", "r²SCAN": 1.55}]}]}